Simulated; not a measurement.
{"formula": "Ba2ScGeO6", "space_group": "Fm-3m", "property": "magnetocrystalline anisotropy and orbital moments", "method": {"name": "r²SCAN with spin–orbit coupling, by second variation with a local stand-in for r²SCAN's exchange–correlation kernel in the spins' response", "program": "dft", "known_error": "On 20 ferromagnetic metals in our tests, given their measured structures and orders, it had the measured easy direction for 15 and the anisotropy constant within a factor of two for 10, but another order can reverse its sign."}, "notes": ["These values belong to the calculated collinear order, which may well not be the real one, and another order would have others.", "The finest k-mesh has 343 points, with 82 empty bands and a smearing of 0.1 eV.", "By its cubic symmetry the crystal has no anisotropy of second order.", "The remaining notes are on the crystal's structure and ground state.", "r²SCAN can give a metal moments that are too large, or that the real one lacks, and can choose the wrong order."], "caution": "The crystal's structure or ground state is in some doubt; see the notes after the results.", "values": {"anisotropy_constant_MJ_per_m3": null}, "structure": {"cell": {"a": 8.074}, "sites": [["Ba", "8c", 0.25, 0.25, 0.25], ["Sc", "4a", 0, 0, 0], ["Ge", "4b", 0.5, 0.5, 0.5], ["O", "24e", 0.2624, 0, 0]], "relaxed_in": "r²SCAN", "starting_structure": "a calculated one from the Alexandria database"}, "ground_state": {"method": "r²SCAN", "program": "dft", "energy_above_hull_meV_per_atom": 87, "magnetic_order": "ferromagnetic"}, "notes_on_the_results": {"notes": ["None of the figures below is given as a value, since it is an oxide or a halide that comes out as a metal, which is often false and then spoils the anisotropy.", "Spin–orbit coupling is added to the collinear state by second variation. In r²SCAN the spin moments within atomic spheres are O 0.16 μB. The net spin moment gives μ₀M = 0.09 T.", "Orbital moments within atomic spheres, in second variation, with the spins along a, and positive where parallel to the atom's spin: O 0.004 μB.", "The remaining notes are on the crystal's structure and ground state.", "The crystal's carriers and moments are those of holes in its anions' p bands. A functional without exact exchange spreads such holes too far, and so can a hybrid on the same symmetric structure. A real crystal would probably trap them, on single anions or in bonds between two, and not be a magnetic metal."]}, "run_times": {"this_property": ["r²SCAN single point with force-theorem magnetic anisotropy (10 atoms, 7×7×7 k-mesh, spin-polarised): 46 s on 4 vCPUs (Intel Xeon)."]}}